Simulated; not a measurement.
{"formula": "Li2SmSbSe4", "space_group": "P2/m", "property": "relaxed structure and formation energy", "method": {"name": "r²SCAN", "program": "our DFT code", "known_error": "On compounds of trivalent lanthanides with 4f in the core in our tests, it missed measured volumes by 1.5% and five formation enthalpies by 0.1 eV per atom on average. Its competing phases and elements may have used any of our builds. Put on one zero, their energies agreed within 0.13 meV per atom in nine of ten, but about one magnetic run in fifty ended in another state."}, "notes": ["A learned potential took the relaxation's first steps, and DFT finished it. No distortion of lower symmetry was looked for, except any that an order of spins or orbitals brings, so the crystal may be unstable against one.", "The values with spin–orbit coupling rest on a further run, with no atom moved. All the others leave it out.", "The hull is built from a list of measured and predicted phases of these elements, in the same method. Most of those were relaxed by a learned potential and then loosely by DFT, which in a few left the potential's cell as it was.", "A label such as Li1 counts that element's sites, in the structure's order.", "Our list of phases has no other structure of this formula, so none was compared.", "Sm is calculated as trivalent, with its 4f electrons held in the core, so their moment and levels are left out. Its PAW file is pslibrary's, regenerated with an added f projector that was set by agreement with VASP.", "Holding 4f in the core leaves false steps in formation energy from one lanthanide to the next. The energy above the hull mostly cancels these steps. A frozen 4f shell overstates the lanthanides' contraction. In our r²SCAN tests against measured cells, insulators' volumes were typically 2% too large with Pr or Nd and 1 to 2% too small with Dy to Tm, against 0.5% too large with Y, La or Lu. Sm's empty 4f level may really lie below the conduction band, and narrow the gap.", "The gap in r²SCAN is typically 20 to 30% too narrow, by our tests.", "Its values with spin–orbit coupling are our DFT code's without it, plus the changes that VASP finds in r²SCAN, since our DFT code can't add it with our PAW files that hold 4f electrons in the core."], "values": {"formation_energy_eV_per_atom": -1.317, "energy_above_hull_meV_per_atom": 13, "band_gap_eV": 1.31, "gap_is_direct": false, "least_direct_gap_eV": 1.81, "density_g_per_cm3": 5.26, "volume_Å3_per_atom": 23.75, "magnetic_order_without_4f_moments": "none", "formation_energy_with_spin_orbit_eV_per_atom": -1.311, "band_gap_with_spin_orbit_eV": 1.26, "least_direct_gap_with_spin_orbit_eV": 1.74, "dimensions_of_bonding": 3, "is_polar": false, "nearest_neighbours_Å": {"Li–Se": 2.84, "Sb–Se": 2.87, "Sm–Se": 2.91}, "neighbours": {"Li1": "6 Se (4 at 2.86 and 2 at 2.89 Å) [LiSe₆ octahedron]", "Li2": "6 Se at 2.84 Å [LiSe₆ octahedron]", "Sm": "6 Se (4 at 2.91 and 2 at 2.92 Å) [SmSe₆ octahedron]", "Sb": "6 Se (2 at 2.87 and 4 at 2.89 Å) [SbSe₆ octahedron]", "Se1": "3 Li (2 at 2.84 and 1 at 2.89 Å), 1 Sb at 2.87 Å and 2 Sm at 2.91 Å", "Se2": "3 Li (1 at 2.84 and 2 at 2.86 Å), 2 Sb at 2.89 Å and 1 Sm at 2.92 Å"}, "lowest_mixture_of_other_formulas": [{"formula": "LiSbSe2", "space_group": "C2/c", "share_of_atoms": 0.5, "formation_energy_eV_per_atom": -0.718, "structure_is_by_analogy": true}, {"formula": "LiSmSe2", "space_group": "R-3m", "share_of_atoms": 0.5, "formation_energy_eV_per_atom": -1.942, "structure_is_by_analogy": true}], "energy_above_that_mixture_meV_per_atom": 13}, "structure": {"cell": {"a": 6.932, "b": 4.094, "c": 7.126, "beta": 109.99}, "sites": [["Li", "1a", 0, 0, 0], ["Li", "1f", 0, 0.5, 0.5], ["Sm", "1e", 0.5, 0.5, 0], ["Sb", "1g", 0.5, 0, 0.5], ["Se", "2m", 0.2446, 0, 0.7435], ["Se", "2n", 0.2436, 0.5, 0.2511]], "relaxed_in": "r²SCAN", "before_relaxation": {"source": "a calculated one from the Alexandria database", "space_group": "P2/m", "cell": {"a": 6.935, "b": 4.114, "c": 7.152, "beta": 110.01}, "sites": [["Li", "1a", 0, 0, 0], ["Li", "1f", 0, 0.5, 0.5], ["Sm", "1e", 0.5, 0.5, 0], ["Sb", "1g", 0.5, 0, 0.5], ["Se", "2m", 0.2428, 0, 0.7433], ["Se", "2n", 0.2417, 0.5, 0.251]]}}, "notes_on_the_results": {"notes": ["Through its 6 Se, Li1 shares edges with 6 Li, 4 Sm and 2 Sb, and corners with 6 Sb. Through its 6 Se, Li2 shares edges with 6 Li, 2 Sm and 4 Sb, and corners with 6 Sm. Through its 6 Se, Sm shares edges with 6 Li, 2 Sm and 4 Sb, and corners with 6 Li. Through its 6 Se, Sb shares edges with 6 Li, 4 Sm and 2 Sb, and corners with 6 Li.", "The formation energy is relative to bcc Li, rhombohedral Sm, rhombohedral Sb and trigonal Se.", "No moments survive from a start with parallel spins.", "The band gap is indirect, from the zone-boundary point k = (0, 0.5, 0) to the zone-boundary point k = (0.5, 0, 0). The least direct gap lies at the zone-boundary point k = (0, 0, 0.5). Here k is in the reciprocal axes of the conventional cell.", "In VASP's r²SCAN, the gap with spin–orbit coupling is 1.26 eV, against 1.31 eV without it."]}, "run_times": {"relaxation_and_ground_state": ["The learned potential PET-OMat, first guess at the structure, which DFT may not use (8 atoms): 13 s on 4 vCPUs (AMD EPYC).", "Our DFT code, r²SCAN single point, 2 runs (8 atoms): 17 s (54 k-points, spin-polarised) and 20 s (224 k-points) on 4 vCPUs (Intel Xeon).", "Our DFT code, r²SCAN relaxation (8 atoms, 54 k-points, 5 steps): 17 s on 4 vCPUs (Intel Xeon).", "Our DFT code, r²SCAN single point with band energies, 3 runs (8 atoms, 54 k-points): from 12 s (bands at 11 k-points) to 26 s (bands at 115 k-points) on 4 vCPUs (Intel Xeon), summing to 52 s."]}}